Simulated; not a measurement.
{"formula": "La2Ir4CuAs3", "space_group": "P-4m2", "property": "optical response and colour of a metal", "method": {"name": "r²SCAN", "program": "dft", "known_error": "In our tests on 21 metals, its reflectance near 633 nm missed the measured one by 4 percentage points in the median, but by 19 to 28 in copper, TiN and AuAl₂, and in an earlier test by 38 in VN."}, "notes": ["The spectrum is that of independent particles, without local fields or spin–orbit coupling. The free electrons' damping isn't calculated, but taken as 0.1 eV. The transitions between bands are smeared by 0.1 eV, and their lifetimes, which would smooth peaks and dips, are left out.", "A reflectance is a flat surface's at normal incidence, and the colour is that of its mirror reflection in daylight. They and ε are means over polarisations. The film is free-standing and has that mean ε, and the sunlight is AM1.5G. The sphere is far smaller than the wavelength, and a value for a range is a mean over photon energy.", "r²SCAN misplaces the f levels of La, so the transitions from or to them are unreliable.", "The lowest plasmon is taken as the first energy at which ε₁ rises through zero with an ε₂ under 2, or under 5 if that zero is sharp. The strongest peak of energy loss can lie far higher. Over 8 eV ε₁ often grazes zero, so the plasmon can be many eV wide, and another zero could have counted. Its energy hasn't been tested against measurement."], "structure": {"cell": {"a": 4.228, "c": 10.217}, "sites": [["La", "2g", 0, 0.5, 0.2592], ["Ir", "1a", 0, 0, 0], ["Ir", "1b", 0.5, 0.5, 0], ["Ir", "2g", 0, 0.5, 0.6277], ["Cu", "1c", 0.5, 0.5, 0.5], ["As", "1d", 0, 0, 0.5], ["As", "2g", 0, 0.5, 0.8628]], "relaxed_in": "r²SCAN", "starting_structure": "a calculated one from the Alexandria database"}, "values": {"unscreened_plasma_energy_of_free_electrons_eV": 2.93, "least_unscreened_plasma_energy_over_polarisations_eV": 1.96, "polarisation_of_plasmon_and_onset": "across c", "lowest_plasmon_eV": 15.35, "interband_onset_eV": null, "reflectance_percent": {"450 nm": 45, "550 nm": 48, "633 nm": 50, "650 nm": 50}, "permittivity_at_633_nm": {"ε1": 6.2, "ε2": 21}, "interband_ε2": {"0.5 eV": 18, "0.75 eV": 20, "1 eV": 26, "1.25 eV": 26, "1.5 eV": 24, "2 eV": 20, "3 eV": 14, "5 eV": 9.4}, "colour_CIELAB": {"L*": 75, "a*": 0, "b*": 4, "C*": 4}, "sunlight_absorbed_by_an_opaque_piece_percent": 50, "daylight_through_a_10_nm_film_percent": 24, "width_of_hyperbolic_range_eV": 0.0, "absorption_of_a_small_sphere_in_water_um2_per_um3": {"400 to 700 nm": 13, "700 to 1350 nm": 4.2}, "mean_interband_ε2_from_800_to_2500_nm": 23}, "ground_state": {"method": "r²SCAN", "program": "dft", "energy_above_hull_meV_per_atom": 18, "magnetic_order": "none"}, "notes_on_the_results": {"notes": ["The free electrons' plasma energy is 2.93 eV (3.3 across c and 2.0 along c). The plasmon is given for light polarised across c, where the crystal conducts best. That polarisation's ε₁ first rises through zero at 0.57 eV, but with an ε₂ of 22 that is too damped to count as a plasmon. The lowest zero that is sharp, or has little loss, is the plasmon at 15.35 eV.", "Up to 8 eV, the mean ε₂ of the transitions between bands has a local peak of 26 at 1.2 eV. For light polarised across c, the ε₂ of the transitions between bands is already over 1 at 0.3 eV, the lowest energy that is looked at, so no onset is given. A clear window, in which it stays under 1 just above the plasmon, is looked for only where the plasmon lies under 5 eV.", "At 633 nm, depending on the polarisation, it reflects 49% across c and 54% along c, a contrast of 5 points.", "The absorption of a small sphere of it in water has no strong, clear peak between 0.5 and 5 eV, but rises to 48 μm² per μm³ by 5 eV. The sphere's plasmon needs ε₁ near −3.5 and a small ε₂.", "From 6.03 eV to 6.57 eV, ε₁ is negative for one polarisation and positive for another, and that is the widest of several such stretches. But to count as hyperbolic it has to be larger in size than ε₂ in both, and no such range is 0.05 eV wide. Within that stretch it comes nearest at 6.40 eV, where ε is 1.2 + 8.8i across c and −0.59 + 7.5i along c."]}, "run_times": {"this_property": ["r²SCAN single point with independent-particle optics (10 atoms, 300 k-points, 75-point k-mesh for the optics, 177 bands, k·p interpolation between the k-points): 1.8 min on 4 vCPUs (AMD EPYC)."]}}